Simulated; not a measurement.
{"material": "Si₀.₈₇₅Ge₀.₀₃₁₂₅Sn₀.₀₉₃₇₅/Si₀.₂₈₁₂₅Ge₀.₇₁₈₇₅ on Ge(001)", "family": "junctions of silicon, germanium and tin", "design": {"substrate": "Ge", "face": "001", "first": "Si0.875Ge0.03125Sn0.09375", "second": "Si0.28125Ge0.71875"}, "junction": "Si₀.₈₇₅Ge₀.₀₃₁₂₅Sn₀.₀₉₃₇₅/Si₀.₂₈₁₂₅Ge₀.₇₁₈₇₅ on Ge(001)", "substrate": "Ge", "face": "001", "method": "VASP. Each layer is strained to the substrate's lattice and relaxed in r²SCAN+rVV10. Its band edges are HSE06's, plus the shift that spin–orbit coupling gives the valence edge in r²SCAN. A superlattice of the two, relaxed in r²SCAN, lines them up. An alloy's conduction edge is the centre of its lowest unfolded valley. Its valence edge comes from the centre of its cell's three top levels, split again by the standard three-band formula, with its parents' calculated splitting under this strain and the cell's own strength of spin–orbit coupling.", "check_against_measurements": {"summary": "Against 19 measured junctions on (001), the barrier for holes missed by 0.10 eV on average, which passed narrowly. Most were measured by only one laboratory each, 17 have pure silicon as one side, and only three differ in tin, by up to 10%. The four barriers for electrons all join silicon to alloys with at most 35% germanium, so those in germanium-rich or tin alloys are unchecked, as are junctions of germanium with its tin alloys, the (110) face and the gaps.", "properties": {"barrier for holes": {"bar": "met", "least_change_taken_as_resolved": "0.2 eV"}, "barrier for electrons": {"bar": "missed, with only four measured junctions against the six needed, though those were 0.05 eV off on average", "least_change_taken_as_resolved": "0.2 eV"}}}, "limits": "The atoms are at rest and the interfaces abrupt. Each layer is taken as coherent and uniform, whether or not it could be grown so. This method's gaps are mostly too small, by up to about 0.3 eV in cubic III–V compounds, 0.5 in cubic II–VI ones and 0.9 in ZnO, so it can close a narrow gap that is really open. Against the centre of the top levels in cells of 256 atoms, in r²SCAN without spin–orbit coupling, an alloy's valence edge was mostly within 0.04 eV, but up to 0.12 too low in alloys of very unlike anions, whose highest, partly localised level lay up to 0.18 above it. The small cell also mixes the valleys, so the conduction edge can lie 0.3 eV above the cell's lowest level, and is then uncertain by about 0.1.", "definition": "A barrier is the step in energy that a carrier meets in passing from the first layer into the second, as the mean of the superlattice's two interfaces. For electrons it is the second layer's conduction edge less the first's, and for holes the first layer's valence edge less the second's.", "barriers_eV": {"HSE06": {"electrons": 0.434, "holes": -0.218}, "HSE06 with spin–orbit coupling": {"electrons": 0.434, "holes": -0.242}}, "alignment_as_calculated": "of type II, with electrons in the first layer and holes in the second, whose edges lie 0.34 eV apart", "first_layer": {"material": "Si0.875Ge0.03125Sn0.09375", "cell": "one special quasirandom structure of 32 atoms", "unstrained_a_by_Vegards_law_A": 5.542, "mean_strain_in_plane_percent": 1.95, "strain_along_growth_axis_percent": -1.63, "mean_tensile_stress_in_plane_GPa": 3.2, "mean_bond_lengths_A": {"Si–Ge": 2.428, "Si–Si": 2.388, "Si–Sn": 2.546, "Sn–Sn": 2.706}, "band_gap_eV": {"HSE06": 0.6, "HSE06 with spin–orbit coupling": 0.582}, "HSE06_valleys_above_conduction_edge_eV": {"Δ": [0.37, 0.38, 0.0], "X": [0.44, 0.46, 0.12], "L": [0.88, 0.85, 0.89, 0.89], "Γ": [2.01]}, "splitting_of_top_two_valence_bands_from_its_parents_under_this_strain_eV": 0.21, "small_cells_own_highest_level_above_the_valence_edge_eV": -0.05, "structure_before_relaxing": {"cell_A": [[7.99, 0.0, 0.0], [0.0, 7.99, 0.0], [0.0, 0.0, 10.885]], "symbols": ["Si", "Si", "Si", "Si", "Si", "Si", "Si", "Si", "Si", "Si", "Si", "Si", "Si", "Si", "Si", "Si", "Ge", "Si", "Si", "Si", "Sn", "Si", "Si", "Si", "Si", "Si", "Si", "Si", "Si", "Sn", "Sn", "Si"], "positions_A": [[0.0, 0.0, 0.68], [1.998, 0.0, 2.041], [1.998, 1.998, 3.401], [0.0, 1.998, 4.762], [0.0, 0.0, 6.123], [1.998, 0.0, 7.483], [1.998, 1.998, 8.844], [0.0, 1.998, 10.204], [0.0, 3.995, 0.68], [1.998, 3.995, 2.041], [1.998, 5.993, 3.401], [0.0, 5.993, 4.762], [0.0, 3.995, 6.123], [1.998, 3.995, 7.483], [1.998, 5.993, 8.844], [0.0, 5.993, 10.204], [3.995, 0.0, 0.68], [5.993, 0.0, 2.041], [5.993, 1.998, 3.401], [3.995, 1.998, 4.762], [3.995, 0.0, 6.123], [5.993, 0.0, 7.483], [5.993, 1.998, 8.844], [3.995, 1.998, 10.204], [3.995, 3.995, 0.68], [5.993, 3.995, 2.041], [5.993, 5.993, 3.401], [3.995, 5.993, 4.762], [3.995, 3.995, 6.123], [5.993, 3.995, 7.483], [5.993, 5.993, 8.844], [3.995, 5.993, 10.204]]}, "structure_after_relaxing": {"cell_A": [[7.99, 0.0, 0.0], [0.0, 7.99, 0.0], [0.0, 0.0, 10.903]], "symbols": ["Si", "Si", "Si", "Si", "Si", "Si", "Si", "Si", "Si", "Si", "Si", "Si", "Si", "Si", "Si", "Si", "Ge", "Si", "Si", "Si", "Sn", "Si", "Si", "Si", "Si", "Si", "Si", "Si", "Si", "Sn", "Sn", "Si"], "positions_A": [[0.037, 0.011, 0.739], [1.971, 0.016, 2.09], [1.979, 1.999, 3.356], [0.044, 1.995, 4.722], [0.031, 0.027, 6.114], [1.886, -0.0, 7.597], [1.974, 2.012, 8.881], [0.023, 1.998, 10.28], [0.02, 3.976, 0.714], [1.978, 3.974, 2.043], [1.977, 5.99, 3.359], [0.021, 6.007, 4.747], [0.131, 3.985, 6.011], [1.984, 3.99, 7.483], [1.969, 5.972, 8.887], [0.133, 5.984, 10.372], [3.954, 0.011, 0.734], [6.015, -0.003, 2.067], [6.014, 2.021, 3.38], [3.959, 2.093, 4.619], [3.981, 0.02, 6.116], [6.122, 0.125, 7.502], [6.02, 1.919, 8.98], [3.977, 1.998, 10.229], [3.973, 3.975, 0.705], [6.012, 3.996, 2.017], [6.012, 5.968, 3.385], [3.974, 5.902, 4.646], [3.851, 3.982, 6.0], [5.988, 3.887, 7.381], [6.013, 6.075, 8.974], [3.859, 5.978, 10.318]]}}, "second_layer": {"material": "Si0.28125Ge0.71875", "cell": "one special quasirandom structure of 32 atoms", "unstrained_a_by_Vegards_law_A": 5.589, "mean_strain_in_plane_percent": 1.09, "strain_along_growth_axis_percent": -1.0, "mean_tensile_stress_in_plane_GPa": 1.8, "mean_bond_lengths_A": {"Ge–Ge": 2.452, "Si–Ge": 2.412, "Si–Si": 2.377}, "band_gap_eV": {"HSE06": 0.817, "HSE06 with spin–orbit coupling": 0.774}, "HSE06_valleys_above_conduction_edge_eV": {"Δ": [0.22, 0.21, 0.0], "X": [0.35, 0.33, 0.11], "L": [0.2, 0.21, 0.18, 0.19], "Γ": [0.74]}, "splitting_of_top_two_valence_bands_from_its_parents_under_this_strain_eV": 0.111, "small_cells_own_highest_level_above_the_valence_edge_eV": 0.004, "structure_before_relaxing": {"cell_A": [[7.99, 0.0, 0.0], [0.0, 7.99, 0.0], [0.0, 0.0, 11.065]], "symbols": ["Si", "Si", "Si", "Ge", "Ge", "Si", "Ge", "Ge", "Ge", "Ge", "Ge", "Si", "Ge", "Ge", "Ge", "Si", "Ge", "Si", "Ge", "Ge", "Ge", "Ge", "Ge", "Ge", "Si", "Ge", "Ge", "Ge", "Ge", "Ge", "Ge", "Si"], "positions_A": [[0.0, 0.0, 0.692], [1.998, 0.0, 2.075], [1.998, 1.998, 3.458], [0.0, 1.998, 4.841], [0.0, 0.0, 6.224], [1.998, 0.0, 7.607], [1.998, 1.998, 8.99], [0.0, 1.998, 10.373], [0.0, 3.995, 0.692], [1.998, 3.995, 2.075], [1.998, 5.993, 3.458], [0.0, 5.993, 4.841], [0.0, 3.995, 6.224], [1.998, 3.995, 7.607], [1.998, 5.993, 8.99], [0.0, 5.993, 10.373], [3.995, 0.0, 0.692], [5.993, 0.0, 2.075], [5.993, 1.998, 3.458], [3.995, 1.998, 4.841], [3.995, 0.0, 6.224], [5.993, 0.0, 7.607], [5.993, 1.998, 8.99], [3.995, 1.998, 10.373], [3.995, 3.995, 0.692], [5.993, 3.995, 2.075], [5.993, 5.993, 3.458], [3.995, 5.993, 4.841], [3.995, 3.995, 6.224], [5.993, 3.995, 7.607], [5.993, 5.993, 8.99], [3.995, 5.993, 10.373]]}, "structure_after_relaxing": {"cell_A": [[7.99, 0.0, 0.0], [0.0, 7.99, 0.0], [0.0, 0.0, 11.066]], "symbols": ["Si", "Si", "Si", "Ge", "Ge", "Si", "Ge", "Ge", "Ge", "Ge", "Ge", "Si", "Ge", "Ge", "Ge", "Si", "Ge", "Si", "Ge", "Ge", "Ge", "Ge", "Ge", "Ge", "Si", "Ge", "Ge", "Ge", "Ge", "Ge", "Ge", "Si"], "positions_A": [[0.003, -0.022, 0.719], [1.969, 0.013, 2.069], [1.996, 1.97, 3.413], [0.03, 1.988, 4.807], [0.031, -0.029, 6.226], [1.997, -0.013, 7.621], [1.993, 1.968, 8.979], [0.004, 1.96, 10.401], [0.01, 4.018, 0.669], [2.02, 3.979, 2.069], [1.97, 6.019, 3.446], [0.005, 6.0, 4.829], [0.005, 4.022, 6.189], [1.988, 4.009, 7.619], [1.998, 6.024, 9.033], [0.008, 6.029, 10.409], [3.992, -0.027, 0.725], [6.021, -0.011, 2.049], [5.993, 1.967, 3.418], [3.964, 1.979, 4.807], [3.964, -0.002, 6.249], [5.993, -0.009, 7.616], [5.997, 1.994, 9.002], [3.99, 2.014, 10.4], [3.986, 4.022, 0.677], [5.971, 4.008, 2.046], [6.021, 6.026, 3.452], [3.99, 6.009, 4.829], [3.99, 3.995, 6.211], [6.002, 4.005, 7.613], [5.993, 5.997, 9.056], [3.986, 5.98, 10.409]]}}, "superlattice_before_relaxing": {"cell_A": [[7.99, 0.0, 0.0], [0.0, 7.99, 0.0], [0.0, 0.0, 32.954]], "symbols": ["Si", "Si", "Si", "Si", "Si", "Si", "Si", "Si", "Si", "Si", "Si", "Si", "Si", "Si", "Si", "Si", "Ge", "Si", "Si", "Si", "Sn", "Si", "Si", "Si", "Si", "Si", "Si", "Si", "Si", "Sn", "Sn", "Si", "Si", "Si", "Si", "Si", "Si", "Si", "Si", "Si", "Ge", "Si", "Si", "Si", "Si", "Si", "Si", "Si", "Si", "Si", "Si", "Ge", "Ge", "Si", "Ge", "Ge", "Ge", "Ge", "Ge", "Si", "Ge", "Ge", "Ge", "Si", "Ge", "Si", "Ge", "Ge", "Ge", "Ge", "Ge", "Ge", "Si", "Ge", "Ge", "Ge", "Ge", "Ge", "Ge", "Si", "Si", "Si", "Si", "Ge", "Ge", "Ge", "Ge", "Si", "Ge", "Si", "Ge", "Ge", "Si", "Ge", "Ge", "Ge"], "positions_A": [[0.037, 0.011, 0.739], [1.971, 0.016, 2.09], [1.979, 1.999, 3.356], [0.044, 1.995, 4.722], [0.031, 0.027, 6.114], [1.886, 7.99, 7.597], [1.974, 2.012, 8.881], [0.023, 1.998, 10.28], [0.02, 3.976, 0.714], [1.978, 3.974, 2.043], [1.977, 5.99, 3.359], [0.021, 6.007, 4.747], [0.131, 3.985, 6.011], [1.984, 3.99, 7.483], [1.969, 5.972, 8.887], [0.133, 5.984, 10.372], [3.954, 0.011, 0.734], [6.015, 7.987, 2.067], [6.014, 2.021, 3.38], [3.959, 2.093, 4.619], [3.981, 0.02, 6.116], [6.122, 0.125, 7.502], [6.02, 1.919, 8.98], [3.977, 1.998, 10.229], [3.973, 3.975, 0.705], [6.012, 3.996, 2.017], [6.012, 5.968, 3.385], [3.974, 5.902, 4.646], [3.851, 3.982, 6.0], [5.988, 3.887, 7.381], [6.013, 6.075, 8.974], [3.859, 5.978, 10.318], [0.037, 0.011, 11.642], [1.971, 0.016, 12.993], [1.979, 1.999, 14.259], [0.044, 1.995, 15.625], [0.02, 3.976, 11.617], [1.978, 3.974, 12.946], [1.977, 5.99, 14.261], [0.021, 6.007, 15.65], [3.954, 0.011, 11.637], [6.015, 7.987, 12.97], [6.014, 2.021, 14.283], [3.959, 2.093, 15.522], [3.973, 3.975, 11.608], [6.012, 3.996, 12.92], [6.012, 5.968, 14.288], [3.974, 5.902, 15.549], [0.003, 7.968, 17.074], [1.969, 0.013, 18.423], [1.996, 1.97, 19.768], [0.03, 1.988, 21.162], [0.031, 7.961, 22.58], [1.997, 7.978, 23.976], [1.993, 1.968, 25.333], [0.004, 1.96, 26.756], [0.01, 4.018, 17.024], [2.02, 3.979, 18.423], [1.97, 6.019, 19.8], [0.005, 6.0, 21.183], [0.005, 4.022, 22.543], [1.988, 4.009, 23.973], [1.998, 6.024, 25.387], [0.008, 6.029, 26.763], [3.992, 7.964, 17.08], [6.021, 7.98, 18.403], [5.993, 1.967, 19.772], [3.964, 1.979, 21.162], [3.964, 7.988, 22.603], [5.993, 7.981, 23.97], [5.997, 1.994, 25.356], [3.99, 2.014, 26.755], [3.986, 4.022, 17.031], [5.971, 4.008, 18.401], [6.021, 6.026, 19.807], [3.99, 6.009, 21.183], [3.99, 3.995, 22.566], [6.002, 4.005, 23.967], [5.993, 5.997, 25.411], [3.986, 5.98, 26.763], [0.003, 7.968, 28.14], [1.969, 0.013, 29.489], [1.996, 1.97, 30.834], [0.03, 1.988, 32.228], [0.01, 4.018, 28.09], [2.02, 3.979, 29.49], [1.97, 6.019, 30.866], [0.005, 6.0, 32.25], [3.992, 7.964, 28.146], [6.021, 7.98, 29.469], [5.993, 1.967, 30.838], [3.964, 1.979, 32.228], [3.986, 4.022, 28.098], [5.971, 4.008, 29.467], [6.021, 6.026, 30.873], [3.99, 6.009, 32.249]]}, "superlattice_after_relaxing": {"cell_A": [[7.99, 0.0, 0.0], [0.0, 7.99, 0.0], [0.0, 0.0, 32.954]], "symbols": ["Si", "Si", "Si", "Si", "Si", "Si", "Si", "Si", "Si", "Si", "Si", "Si", "Si", "Si", "Si", "Si", "Ge", "Si", "Si", "Si", "Sn", "Si", "Si", "Si", "Si", "Si", "Si", "Si", "Si", "Sn", "Sn", "Si", "Si", "Si", "Si", "Si", "Si", "Si", "Si", "Si", "Ge", "Si", "Si", "Si", "Si", "Si", "Si", "Si", "Si", "Si", "Si", "Ge", "Ge", "Si", "Ge", "Ge", "Ge", "Ge", "Ge", "Si", "Ge", "Ge", "Ge", "Si", "Ge", "Si", "Ge", "Ge", "Ge", "Ge", "Ge", "Ge", "Si", "Ge", "Ge", "Ge", "Ge", "Ge", "Ge", "Si", "Si", "Si", "Si", "Ge", "Ge", "Ge", "Ge", "Si", "Ge", "Si", "Ge", "Ge", "Si", "Ge", "Ge", "Ge"], "positions_A": [[-0.013, -0.022, 0.702], [1.963, -0.01, 2.027], [1.966, 1.999, 3.294], [0.057, 1.996, 4.717], [0.036, 0.031, 6.122], [1.885, 7.99, 7.612], [1.973, 2.016, 8.893], [0.03, 2.002, 10.309], [-0.003, 4.022, 0.658], [1.964, 4.012, 2.001], [1.972, 5.999, 3.353], [0.025, 6.01, 4.755], [0.139, 3.985, 6.013], [1.985, 3.99, 7.49], [1.967, 5.966, 8.901], [0.142, 5.975, 10.407], [4.008, 0.006, 0.741], [6.026, 7.995, 2.097], [6.024, 2.029, 3.393], [3.942, 2.094, 4.595], [3.977, 0.027, 6.117], [6.123, 0.128, 7.513], [6.024, 1.922, 8.997], [3.973, 1.998, 10.24], [3.997, 3.996, 0.72], [6.026, 3.996, 2.022], [6.017, 5.968, 3.397], [3.971, 5.904, 4.647], [3.845, 3.977, 5.996], [5.988, 3.885, 7.384], [6.019, 6.072, 8.994], [3.853, 5.974, 10.333], [0.052, 0.013, 11.67], [1.979, 0.024, 13.051], [2.002, 1.998, 14.364], [-0.017, 1.969, 15.633], [0.027, 3.969, 11.676], [2.004, 3.96, 13.008], [1.999, 5.983, 14.313], [-0.001, 6.013, 15.627], [3.94, 0.012, 11.649], [6.008, 7.983, 12.954], [5.99, 1.988, 14.286], [4.013, 2.01, 15.647], [3.969, 3.969, 11.626], [5.988, 3.992, 12.955], [5.992, 5.992, 14.292], [3.997, 5.972, 15.629], [-0.003, 7.989, 16.988], [1.966, 0.02, 18.352], [1.996, 1.967, 19.718], [0.033, 1.986, 21.126], [0.034, 7.958, 22.552], [1.997, 7.976, 23.958], [1.992, 1.967, 25.323], [0.007, 1.958, 26.76], [-0.01, 3.99, 16.96], [2.02, 3.967, 18.352], [1.968, 6.018, 19.733], [0.009, 6.001, 21.139], [0.006, 4.024, 22.512], [1.988, 4.011, 23.955], [1.997, 6.027, 25.382], [0.011, 6.034, 26.769], [3.999, 7.982, 17.007], [6.025, 7.981, 18.344], [5.994, 1.959, 19.733], [3.961, 1.975, 21.125], [3.96, 7.985, 22.575], [5.991, 7.979, 23.952], [5.997, 1.994, 25.35], [3.987, 2.015, 26.758], [4.004, 3.996, 16.965], [5.969, 4.002, 18.362], [6.022, 6.028, 19.759], [3.986, 6.01, 21.137], [3.989, 3.996, 22.535], [6.002, 4.007, 23.949], [5.992, 5.998, 25.409], [3.983, 5.981, 26.77], [0.006, 7.969, 28.162], [1.972, 0.015, 29.526], [1.995, 1.972, 30.878], [0.019, 1.991, 32.275], [0.015, 4.021, 28.098], [2.017, 3.983, 29.522], [1.97, 6.023, 30.919], [-0.012, 6.003, 32.301], [3.989, 7.965, 28.163], [6.017, 7.982, 29.494], [5.994, 1.979, 30.858], [3.974, 2.015, 32.27], [3.98, 4.024, 28.111], [5.974, 4.01, 29.472], [6.021, 6.018, 30.893], [4.007, 5.98, 32.3]]}, "run_times": ["r²SCAN+rVV10 relaxation of a strained layer in VASP, 2 runs (32 atoms): 1,041 to 1,591 s each on 16 vCPUs (AMD EPYC, Intel Xeon).", "r²SCAN and HSE06 levels of a strained layer in VASP, 2 runs (32 atoms): 676 to 1,991 s each on 16 vCPUs (AMD EPYC, Intel Xeon).", "r²SCAN levels of a strained layer, without and with spin–orbit coupling, in VASP, 2 runs (32 atoms): 263 to 565 s each on 16 vCPUs (AMD EPYC, Intel Xeon).", "r²SCAN relaxation of the superlattice in VASP (96 atoms): 1,003 s on 60 vCPUs (AMD EPYC)."]}